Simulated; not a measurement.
{"formula": "Cu2Ga2Te3S", "space_group": "C2", "property": "Bader charges", "method": {"name": "r²SCAN+rVV10, with Bader's analysis of the density", "program": "our DFT code", "known_error": "In our tests on over 100 crystals, our DFT code's and VASP's mean charges of an element differed by 0.01 e in the median, and by about 0.3 e at most, in perchlorates, where our DFT code's match a calculation with all the electrons."}, "notes": ["A Bader charge is not an oxidation state: in a salt it's usually smaller, and in an alloy it also counts how the atoms share the space.", "Our own script averages the atoms' charges, and gives any maximum of the density on a bond between two like atoms of a non-metal or metalloid to those atoms.", "The values leave out spin–orbit coupling.", "The remaining notes are on the crystal's structure and ground state.", "r²SCAN+rVV10 puts Cu's and Ag's filled d levels too high, so such a compound's gap is typically 0.6 to 1.1 eV too narrow, and can close."], "values": {"mean_charges_e": {"Cu": 0.3, "Ga": 0.82, "Te": -0.45, "S": -0.89}, "mean_basin_volumes_Å3": {"Cu": 16.0, "Ga": 16.6, "Te": 35.3, "S": 25.2}}, "structure": {"cell": {"a": 12.885, "b": 5.837, "c": 5.816, "beta": 116.17}, "sites": [["Cu", "4c", 0.113, 0, 0.8357], ["Ga", "4c", 0.1194, 0.4545, 0.3866], ["Te", "2a", 0, 0.7312, 0], ["Te", "4c", 0.2495, 0.7221, 0.7656], ["S", "2b", 0, 0.2252, 0.5]], "relaxed_in": "r²SCAN+rVV10", "starting_structure": "a calculated one, made by putting other elements into a structure from the Materials Project or the Crystallography Open Database and relaxing it with the learned potential PET-OMat"}, "ground_state": {"method": "r²SCAN+rVV10", "program": "our DFT code", "energy_above_hull_meV_per_atom": 29, "magnetic_order": "none"}, "run_times": {"this_property": ["Our DFT code, r²SCAN+rVV10 single point with Bader charges (8 atoms, 200 k-points): 45 s on 4 vCPUs (AMD EPYC)."]}}